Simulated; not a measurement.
{"formula": "Ba3CaBi2O9", "space_group": "P-3m1", "property": "electric field gradients and quadrupole couplings", "method": {"name": "r²SCAN", "program": "dft", "known_error": "In our tests on 74 crystals, 83 quadrupole couplings of various elements lay typically 10% from the measured ones, and within 25% four times in five, though small ones can be far off."}, "notes": ["The gradients are for atoms at rest. Vzz is the tensor's principal value of largest size. A coupling is the size of eQVzz/h, for the isotope's tabulated quadrupole moment Q (Stone, IAEA, INDC(NDS)-0833, 2021, and for Bi arXiv:2503.19488). A site's number counts its element's sites in the structure's order. The gradients are calculated with harder PAW data than usual, which can change the gradients at elements other than Bi by about a tenth.", "Spin–orbit coupling is left out, which can move the gradients at and beside Bi. In our tests it moved some heavy elements' by next to nothing, and Bi's in Bi₂Se₃ by over half."], "caution": "The crystal's structure or ground state is in some doubt; see the notes after the results.", "structure": {"cell": {"a": 6.065, "c": 7.454}, "sites": [["Ba", "1a", 0, 0, 0], ["Ba", "2d", "1/3", "2/3", 0.3392], ["Ca", "1b", 0, 0, 0.5], ["Bi", "2d", "1/3", "2/3", 0.8301], ["O", "3e", 0.5, 0, 0], ["O", "6i", 0.1716, 0.8284, 0.6794]], "relaxed_in": "r²SCAN", "starting_structure": "a calculated one from the Alexandria database"}, "values": {"sites": {"Ba1": {"Vzz_1e21_V_per_m2": -3.36, "asymmetry": 0.0, "isotope": "137Ba", "quadrupole_coupling_size_MHz": 19.2, "highest_NQR_line_MHz": 9.58}, "Ba2": {"Vzz_1e21_V_per_m2": 1.99, "asymmetry": 0.0, "isotope": "137Ba", "quadrupole_coupling_size_MHz": 11.4, "highest_NQR_line_MHz": 5.69}, "Ca": {"Vzz_1e21_V_per_m2": -0.66, "asymmetry": 0.0, "isotope": "43Ca", "quadrupole_coupling_size_MHz": 0.655, "highest_NQR_line_MHz": 0.14}, "Bi": {"Vzz_1e21_V_per_m2": 12.7, "asymmetry": 0.0, "Vzz_axis": "along c", "isotope": "209Bi", "quadrupole_coupling_size_MHz": 130, "highest_NQR_line_MHz": 21.6}, "O1": {"Vzz_1e21_V_per_m2": 14.3, "asymmetry": 0.02, "isotope": "17O", "quadrupole_coupling_size_MHz": 8.85, "highest_NQR_line_MHz": 2.66}, "O2": {"Vzz_1e21_V_per_m2": 9.56, "asymmetry": 0.0, "isotope": "17O", "quadrupole_coupling_size_MHz": 5.92, "highest_NQR_line_MHz": 1.78}}}, "ground_state": {"method": "r²SCAN", "program": "dft", "energy_above_hull_meV_per_atom": 7, "magnetic_order": "none"}, "notes_on_the_results": {"notes": ["By Löwdin's projections, Bi's p orbital along the axis of Vzz holds 0.57 electrons, and the two across it 0.58 each on average. These counts move charge from anions to cations, so they compare only between sites with like neighbours, and to about 0.03 electron. In our tests an imbalance of under 0.2 electron followed the gradient poorly.", "The remaining notes are on the crystal's structure and ground state.", "The crystal lies 7 meV per atom above another structure of this formula, one from the Materials Project in space group Immm.", "At its size, the gap in r²SCAN is typically 20 to 40% too narrow, by our tests, and can be under half the real one."]}, "run_times": {"this_property": ["r²SCAN single point with electric field gradients (15 atoms, 144 k-points, 800 eV cutoff): 26 s on 4 vCPUs (AMD EPYC).", "r²SCAN single point (15 atoms, 144 k-points): 16 s on 4 vCPUs (AMD EPYC).", "Together these used 2.8 vCPU-minutes."]}}